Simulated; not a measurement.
{"formula": "CsTmZnSe3", "space_group": "Cmcm", "property": "point defect", "of": {"defect": "Se vacancy", "site": ["Se", "8f", 0, 0.3822, 0.5556]}, "method": {"name": "r²SCAN+rVV10 supercell at one k-point, searched from several starting structures in PBEsol, corrected for its size, and set against HSE06's band edges", "program": "VASP 6.6.1, with our DFT code for the band edges and the permittivity, and pydefect 0.10.1 for the correction", "known_error": "Seven anion vacancies' levels were 0.6 eV from measured ones on average; formation energies were 0.5 eV off for Schottky and Frenkel pairs, nearly all in halides, and a like calculation of neutral oxygen vacancies was 0.8 eV off."}, "notes": ["Charges from +2 to 0 were calculated, in a supercell of 48 atoms whose images lie 10.0 Å apart. There, at one mean-value k-point, away from Γ, VASP relaxed seven defect structures with PBEsol, and then, with r²SCAN+rVV10, the best at each charge that the defect held. A relaxation stops, often at its first step in the second functional, once it is predicted to gain under 4 meV more in the first or 8 meV in the second, and that gain is counted. One that runs out of steps may have up to 50 meV left. The size correction (after Kumagai and Oba) uses a static permittivity of 6.7 to 12.2 by axis. Of two sites it is on the one that is lowest at a charge of +2, by 0.49 eV in PBEsol. Its other charges were started only there, and on another site its levels may differ.", "The competing phases have Tm only as trivalent, so a real phase with another valence could raise the defect's least cost.", "The remaining notes are on the crystal's structure and ground state.", "Tm is calculated as trivalent, with its 4f electrons held in the core, so their moment and levels are left out. Its PAW file is pslibrary's, regenerated with an added f projector that was set by agreement with VASP.", "Tm's empty 4f level may really lie below the conduction band, and narrow the gap.", "The gap in r²SCAN+rVV10 is usually too narrow, unless a real 4f level lies inside it."], "caution": "Some of these results are doubtful; see the notes after them.", "values": {"host_band_gap_eV": 3.07, "stable_charges": [2, 1, 0], "further_charges_may_be_stable": true, "transition_levels": [{"charges": "+2/+1", "above_valence_band_eV": 1.07, "below_conduction_band_eV": 2.0}, {"charges": "+1/0", "above_valence_band_eV": 1.19, "below_conduction_band_eV": 1.88}], "formation_energy_with_fermi_level_at_valence_band_top_eV": {"+2": -0.62, "+1": 0.44, "0": 1.63}, "formation_energy_with_fermi_level_in_mid_gap_eV": 1.63, "growth_for_these_energies": {"favours_the_defect": "most", "chemical_potentials_from_elements_at_0_K_eV": {"Se": -1.86}, "in_equilibrium_with": ["elemental Zn", "solid CsTmSe₂ (structure by analogy)"]}, "opposite_growth": {"chemical_potentials_from_elements_at_0_K_eV": {"Se": 0.0}, "in_equilibrium_with": ["elemental Se"], "adds_to_formation_energy_eV": 1.86}, "unpaired_electrons": {"+2": 0, "+1": 1, "0": 0}, "capture_of_a_carrier": {"charge_before": 1, "captures": "electron", "zero_phonon_line_eV": 1.88, "relaxation_energy_eV": 0.83, "mean_phonon_energy_meV": 16, "huang_rhys_factor": 51.9, "classical_barrier_to_nonradiative_capture_eV": 0.33, "emission_peak_if_radiative_eV": 1.04, "emission_width_at_300_K_eV": 0.5}}, "structure": {"cell": {"a": 4.08, "b": 15.806, "c": 10.761}, "sites": [["Cs", "4c", 0, 0.2583, 0.25], ["Tm", "4a", 0, 0, 0], ["Zn", "4c", 0, 0.5407, 0.25], ["Se", "4c", 0, 0.946, 0.25], ["Se", "8f", 0, 0.3822, 0.5556]], "relaxed_in": "r²SCAN+rVV10", "starting_structure": "a measured one from the Crystallography Open Database"}, "ground_state": {"method": "r²SCAN+rVV10", "program": "our DFT code", "energy_above_hull_meV_per_atom": 0, "magnetic_order_without_4f_moments": "none"}, "notes_on_the_results": {"notes": ["Aligned by the mean electrostatic potential, HSE06's valence-band top lies 0.29 eV below r²SCAN+rVV10's, and its conduction-band bottom 0.19 eV above r²SCAN+rVV10's, whose gap is 2.59 eV with the supercell's settings. The 4f electrons of Tm are held in the core, so any band edge, level or trapping that they would bring is left out. Unless it is said below, a deep level stays put while those edges move, so its depth changes by that edge's shift.", "At a charge of +2, its nearest Zn (at first 2.42 Å away) moves about 0.6 Å outwards, and its 2 nearest Tm (at first 2.83 Å away) move about 0.4 Å outwards. At a charge of +1, with one unpaired electron and 33% of the atoms' spin on one Zn, its nearest Zn (at first 2.42 Å away) moves about 0.05 Å inwards, and its 2 nearest Tm (at first 2.83 Å away) move about 0.25 Å outwards. At a charge of 0, its nearest Zn (at first 2.42 Å away) moves about 0.55 Å inwards, and its 2 nearest Tm (at first 2.83 Å away) move about 0.1 Å outwards.", "At a charge of +1 the defect can capture an electron from the conduction-band bottom, which frees 1.88 eV. The atoms then move, by 5.5 amu^½ Å in mass-weighted distance, and give 0.83 eV to phonons, so the emission peaks at 1.04 eV. Of that relaxation, 0.17 eV is the correction for the cell's size, mostly for the ions' polarisation beyond it. The motion and its forces are only those within the cell. By the forces that set off that motion, the phonons' mean energy is 16 meV, and so the Huang–Rhys factor is 52. That makes the band 0.27 eV wide at half its height in the cold, and 0.50 eV at 300 K. The two states' parabolas cross 0.33 eV up, which is the classical barrier to capture without light. Any error in HSE06's gap passes into these energies. Stiff modes rule the phonons' mean energy, so the Huang–Rhys factor is a lower bound. In our tests in GaN, this method's emission peaks were 0.15 to 0.9 eV too low.", "No run was made at a negative charge, since the search stops where PBEsol shows no level of the defect's own for more electrons, so such a state isn't ruled out.", "A separate search, for the crystal's doping limits, found this defect lower, with a formation energy at the valence-band top of 4.49 eV at a charge of −1 and 7.29 eV at −2, though perhaps on another site. So a stable charge or a level may be missing or wrong here.", "With the Fermi level less than 0.31 eV above the valence-band top its energy is below zero, so it would form until it had pushed the Fermi level back.", "The charge +1 is stable by only 0.06 eV, which is within this method's error, so it may not be stable at all. HSE06 often makes so wide a gap too narrow, by a few tenths of an eV or, in the widest, by over 2 eV, so levels may lie further from one edge or both than is given, and one just inside the true gap may be missed. The edges' error also passes into the formation energies of charged states, and of those with a shallow or localised carrier."]}, "run_times": {"this_property": ["Our DFT code, r²SCAN single point, 2 runs (12 atoms): 14 s (48 k-points) and 20 s (120 k-points) on 4 vCPUs (Intel Xeon).", "Our DFT code, r²SCAN single point with band energies (12 atoms, 48 k-points, bands at 52 k-points): 13 s on 16 vCPUs (Intel Xeon).", "Our DFT code, r²SCAN single point with band energies, 2 runs (12 atoms): 13 s (48 k-points, bands at 8 k-points) and 27 s (81 k-points, bands at 4 k-points) on 4 vCPUs (Intel Xeon).", "Our DFT code, HSE06 single point with band energies (12 atoms, 48 k-points, bands at 1 k-point): 2.8 min on 16 vCPUs (Intel Xeon).", "Our DFT code, r²SCAN DFPT Γ-point phonons, permittivity and Born charges with their ground state (12 atoms, 81 k-points, 768-point k-mesh for the field's response in a reduced basis): 26 min on 16 vCPUs (Intel Xeon).", "pydefect, finite-size charge corrections, 8 runs: 2 to 3 s each on 4 vCPUs (AMD EPYC), summing to 21 s.", "Its runs, timed or not, include those on the perfect crystal, and any on an element, but not those behind its hull of competing phases."]}}